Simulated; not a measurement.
{"material": "amorphous In₆₆Ga₃₄ oxide", "nominal_atomic_percent": {"Ga": 13.6, "In": 26.4, "O": 60.0}, "how_its_cells_were_made": "The learned potential PET-MAD-S 1.6 cooled 6 melts of about 100 atoms (starting temperature 3200 to 3500 K) at 70 to 78 K/ps, with its pressure corrected to DFT's, to 45% of their starting temperature, and then to 300 K in a few ps. VASP, in r²SCAN+rVV10 without spin, then relaxed each glass's atoms and volume at 0 K. Springs kept the hot anions from pairing. So fast a quench leaves more disorder than a real glass has, and the composition may really crystallise or unmix.", "cell": "Number 6 of 6. One cell's values scatter about the glass's.", "atoms_in_the_cell": {"Ga": 14, "In": 26, "O": 60}, "structure": {"method": "A learned potential's quench, last relaxed in r²SCAN+rVV10 by our DFT code.", "cubic_cell_side_angstrom": 10.85, "positions_angstrom": {"Ga": [[9.52, 1.34, 2.55], [9.16, 3.9, 4.62], [3.53, 3.3, 1.06], [7.96, 7.13, 4.7], [1.98, 6.18, 1.23], [7.12, 7.14, 8.23], [5.52, 0.75, 1.14], [3.42, 3.02, 4.25], [4.25, 8.45, 7.62], [1.28, 8.37, 6.51], [1.76, 3.95, 9.34], [5.6, 6.88, 2.54], [8.41, 0.96, 10.57], [4.07, 3.85, 7.77]], "In": [[1.17, 7.11, 9.25], [6.32, 4.41, 5.17], [0.14, 7.11, 3.59], [8.46, 6.81, 0.61], [7.85, 9.5, 2.33], [1.12, 4.14, 6.26], [3.22, 8.98, 1.33], [9.44, 1.88, 7.59], [3.86, 0.85, 9.32], [1.75, 1.06, 6.7], [9.65, 4.26, 9.83], [5.96, 9.21, 10.18], [4.59, 6.07, 10.37], [9.58, 5.96, 7.24], [7.06, 3.84, 1.11], [4.9, 9.51, 4.17], [6.78, 3.37, 8.64], [3.49, 6.56, 4.74], [10.8, 9.35, 1.23], [0.85, 1.15, 10.31], [1.88, 0.78, 2.93], [6.83, 10.64, 7.22], [0.13, 3.92, 1.84], [6.79, 1.43, 4.08], [9.97, 10.17, 5.02], [9.57, 9.34, 8.61]], "O": [[4.9, 2.34, 8.46], [0.05, 10.76, 3.18], [2.66, 7.29, 10.68], [6.8, 5.88, 1.6], [9.49, 7.93, 2.18], [10.34, 5.1, 5.46], [7.5, 1.49, 8.1], [5.25, 5.75, 4.04], [9.12, 10.84, 1.18], [2.57, 1.53, 4.88], [5.35, 7.35, 8.73], [2.56, 2.79, 2.56], [4.29, 10.54, 0.17], [0.06, 2.24, 6.24], [1.56, 7.19, 5.16], [1.6, 10.57, 0.84], [8.16, 2.78, 10.39], [5.2, 2.55, 1.16], [1.97, 0.35, 8.63], [8.48, 0.15, 3.83], [4.95, 10.05, 8.3], [5.64, 4.55, 7.12], [9.23, 4.88, 0.92], [2.4, 3.07, 7.53], [10.58, 8.37, 10.2], [8.52, 6.41, 9.24], [0.98, 5.0, 10.84], [3.31, 5.02, 9.0], [10.2, 2.91, 3.52], [8.04, 5.35, 4.17], [9.57, 8.05, 4.85], [4.03, 7.78, 3.08], [7.68, 6.72, 6.53], [5.06, 7.84, 0.73], [3.61, 5.14, 1.23], [7.83, 2.87, 5.38], [10.64, 7.84, 7.53], [2.48, 8.1, 7.88], [5.22, 2.84, 4.26], [0.2, 2.85, 9.2], [7.77, 2.28, 2.34], [6.68, 0.37, 10.57], [0.62, 5.32, 8.17], [10.77, 2.01, 1.17], [6.09, 10.69, 2.61], [1.02, 10.06, 5.94], [5.94, 10.84, 5.41], [7.49, 8.99, 8.45], [2.9, 4.53, 5.22], [4.42, 8.2, 5.83], [1.41, 7.93, 2.02], [2.65, 2.55, 10.45], [6.78, 8.11, 3.63], [3.46, 10.36, 2.94], [8.78, 4.02, 7.91], [7.65, 8.67, 0.4], [6.16, 4.68, 10.15], [9.8, 0.45, 9.41], [9.07, 10.57, 6.85], [1.09, 5.46, 2.76]]}}, "density": {"method": "The volume that VASP's r²SCAN+rVV10 gave after the learned potential's quench.", "known_error": "It was 4% from the measured density (root mean square) in 45 oxide glasses and dense films.", "g_per_cm3": 6.4}, "thermal_conductivity": {"method": "Calculated by the harmonic theory of Allen and Feldman, in r²SCAN+rVV10 without spin, by our plane-wave PAW DFT code. That relaxed the cell's atoms again at its volume, to 0.003 eV/Å, and found its force constants by perturbation theory, at 500 eV and Γ. They were interpolated to 4×4×4 wavevectors, with the long-ranged forces of the Born charges. A mode's diffusivity sums its couplings to the others by the heat flux, and we gave that sum's delta function a Gaussian's standard deviation of 1 meV, which is four spacings of the lower half of the modes. The modes have Bose–Einstein statistics, and the structure is frozen at every temperature. Anharmonicity, the long free paths of sound waves, any electrons' heat and a film's interfaces are left out.", "known_error": "It usually reads low, and it failed its check on films. For about 55 bulk oxide glasses at room temperature, it gave a median 0.8 of the measured value, and 0.65 to 1.1 for eight in ten. About a quarter of those were measured as diffusivities, which we multiplied by our own heat capacities. For 19 oxide and nitride films the median was 0.8 too, but that range was 0.5 to 1.6, and it predicted the changes between one laboratory's films no better than assuming none. In–Zn and In–Ga–Zn oxides read 0.45 to 0.75, and no oxide of Hf or Zr could be checked. Other temperatures are nearly unchecked, and the cold values can be much lower still, as Si₃N₄'s was at 100 K.", "at_300_k_w_per_m_k": 0.8, "along_x_y_and_z_at_300_k_w_per_m_k": [0.83, 0.801, 0.768], "by_temperature_w_per_m_k": {"100 K": 0.458, "150 K": 0.597, "200 K": 0.691, "250 K": 0.755, "300 K": 0.8, "400 K": 0.854, "500 K": 0.883, "600 K": 0.901}}, "dielectric_response": {"method": "Perturbation theory in r²SCAN+rVV10 by our DFT code, on a shifted 2×2×2 mesh, with the ions' part from the harmonic modes at Γ. One soft mode can dominate that part in a cell.", "known_error": "These weren't themselves checked against measurements. In 356 oxide cells both constants were a median 2% above those of a method in VASP, whose static constant erred by about 25% against measured oxides. That one was 1.6 to 1.8 times too high for five of nine films with much La or Zr, and only 0.4 to 0.6 of the four highest measured constants, those of Nb₂O₅, SrTa₂O₆, LaLuO₃ and a bismuth borate.", "electronic_dielectric_constant": 4.19, "static_dielectric_constant": 15.9, "mean_born_charges_e": {"Ga": 2.93, "In": 3.26, "O": -2.1}}, "run_times": ["r²SCAN+rVV10 relaxation, perturbation theory with a field and Allen–Feldman sums in our DFT code (100 atoms): 556 s on 16 vCPUs (AMD EPYC)."]}